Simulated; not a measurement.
{"formula": "Sc3MgPd4", "space_group": "R-3m", "property": "relaxed structure and formation energy", "method": {"name": "r²SCAN", "program": "dft", "known_error": "On alloys and other crystals with few anions or none in our tests, it missed measured formation enthalpies by 0.05 eV per atom and volumes by 1.5% on average. Its competing phases and elements may have used any of our builds. Put on one zero, their energies agreed within 0.13 meV per atom in nine of ten, but about one magnetic run in fifty ended in another state."}, "notes": ["A learned potential took the relaxation's first steps, and DFT finished it. No distortion of lower symmetry was looked for, except any that an order of spins or orbitals brings, so the crystal may be unstable against one.", "The hull is built from a list of measured and predicted phases of these elements, in the same method. Most of those were relaxed by a learned potential and then loosely by DFT, which in a few left the potential's cell as it was.", "In our tests the cohesive energies of 22 transition metals missed by 0.4 eV per atom on average, and a compound carries its elements' errors in proportion.", "The states at the Fermi level are averaged over about 0.1 eV.", "A label such as Sc1 counts that element's sites, in the structure's order.", "The formation energy is relative to hcp Sc (ferromagnetic in r²SCAN, unlike the real metal; the moments lower that metal by about 40 meV per Sc atom), hcp Mg and fcc Pd (ferromagnetic in r²SCAN, unlike the real metal; the moments lower that metal by about 10 meV per Pd atom)."], "structure": {"cell": {"a": 4.619, "c": 22.581}, "sites": [["Sc", "3a", 0, 0, 0], ["Sc", "6c", 0, 0, 0.2466], ["Mg", "3b", 0, 0, 0.5], ["Pd", "6c", 0, 0, 0.1228], ["Pd", "6c", 0, 0, 0.373]], "relaxed_in": "r²SCAN", "before_relaxation": {"source": "a guess, made by putting other elements into another crystal's structure, and relaxing or resizing it with learned potentials", "space_group": "R-3m", "cell": {"a": 4.626, "c": 22.578}, "sites": [["Sc", "3a", 0, 0, 0], ["Sc", "6c", 0, 0, 0.2468], ["Mg", "3b", 0, 0, 0.5], ["Pd", "6c", 0, 0, 0.1224], ["Pd", "6c", 0, 0, 0.3723]]}}, "values": {"formation_energy_eV_per_atom": -0.871, "energy_above_hull_meV_per_atom": 0, "cohesive_energy_eV_per_atom": 4.65, "band_gap_eV": 0.0, "states_at_fermi_level_per_eV_per_atom": 0.58, "unenhanced_sommerfeld_coefficient_mJ_per_K2_per_mol_of_atoms": 1.36, "density_g_per_cm3": 6.98, "volume_Å3_per_atom": 17.38, "magnetic_order": "none", "dimensions_of_bonding": 3, "is_polar": false, "nearest_neighbours_Å": {"Sc–Pd": 2.77, "Mg–Pd": 2.85}, "neighbours": {"Sc1": "8 Pd (2 at 2.77 and 6 at 2.81 Å) and 6 Sc at 3.31 Å", "Sc2": "8 Pd at 2.79 to 2.87 Å, 3 Mg at 3.22 Å and 3 Sc at 3.31 Å", "Mg": "8 Pd (6 at 2.85 and 2 at 2.87 Å) and 6 Sc at 3.22 Å", "Pd1": "5 Sc (1 at 2.77, 3 at 2.79 and 1 at 2.80 Å), 3 Mg at 2.85 Å and 6 Pd (3 at 3.26 and 3 at 3.32 Å)", "Pd2": "7 Sc (3 at 2.81, 1 at 2.85 and 3 at 2.87 Å), 1 Mg at 2.87 Å and 6 Pd (3 at 3.21 and 3 at 3.26 Å)"}, "lowest_mixture_of_other_formulas": [{"formula": "Sc2MgPd3", "space_group": "P4/mmm", "share_of_atoms": 0.75, "formation_energy_eV_per_atom": -0.857, "structure_is_from": "Alexandria"}, {"formula": "ScPd", "space_group": "Pm-3m", "share_of_atoms": 0.25, "formation_energy_eV_per_atom": -0.908, "structure_is_from": "the Materials Project"}], "energy_above_that_mixture_meV_per_atom": -1}, "notes_on_the_results": {"notes": ["Another structure of this formula, one from Alexandria in space group I4/mmm, lies 3 meV per atom above the crystal, which counts as a tie, and has nearly the same volume.", "The relaxed crystal is itself among the listed phases, one built by analogy with a form of Sc₃MgRh₄.", "No lower state came from starting with parallel or opposed spins."]}, "run_times": {"relaxation_and_ground_state": ["The learned potential PET-MAD, first guess at the structure, which DFT may not use (8 atoms): 10 s on 4 vCPUs (AMD EPYC).", "r²SCAN single point, 10 runs: from 7 s (8 atoms, 64 k-points, spin-polarised) to 22 s (16 atoms, 128 k-points, spin-polarised, light settings) on 4 vCPUs (AMD EPYC), summing to 2.3 min.", "r²SCAN single point, 2 runs (16 atoms, 128 k-points, spin-polarised, light settings): 15 s each on 16 vCPUs (AMD EPYC).", "r²SCAN relaxation (8 atoms, 256 k-points, 4 steps): 12 s on 4 vCPUs (AMD EPYC).", "r²SCAN single point with band energies (8 atoms, 392 k-points, bands at 154 k-points): 24 s on 4 vCPUs (AMD EPYC).", "Together these used 20 vCPU-minutes."]}}